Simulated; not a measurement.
{"material": "amorphous Si₆₉Ba₂₅Al₆ oxide", "nominal_atomic_percent": {"Al": 2.21, "Ba": 9.19, "O": 63.24, "Si": 25.37}, "how_its_cells_were_made": "The learned potential PET-MAD-S 1.6 cooled 6 melts of about 98 atoms (starting temperature 4000 to 4400 K) at 87 to 97 K/ps, with its pressure corrected to DFT's, to 45% of their starting temperature, and then to 300 K in a few ps. VASP, in r²SCAN+rVV10 without spin, then relaxed each glass's atoms and volume at 0 K. Springs kept the hot anions from pairing. So fast a quench leaves more disorder than a real glass has, and the composition may really crystallise or unmix.", "cell": "Number 4 of 6. One cell's values scatter about the glass's.", "atoms_in_the_cell": {"Al": 2, "Ba": 9, "O": 62, "Si": 25}, "structure": {"method": "A learned potential's quench, last relaxed in r²SCAN+rVV10 by our DFT code.", "cubic_cell_side_angstrom": 11.559, "positions_angstrom": {"Al": [[4.31, 6.99, 2.65], [6.83, 1.58, 1.11]], "Ba": [[3.95, 2.36, 10.31], [10.62, 7.53, 10.72], [6.34, 6.6, 6.52], [10.47, 0.62, 6.34], [0.44, 5.53, 4.03], [2.32, 7.77, 7.01], [2.58, 9.38, 11.27], [9.48, 11.22, 2.43], [6.55, 2.18, 6.28]], "O": [[4.02, 3.46, 1.63], [4.98, 11.44, 6.92], [0.4, 9.76, 5.59], [4.69, 8.73, 6.46], [6.88, 4.93, 9.96], [11.54, 0.32, 0.29], [6.93, 11.52, 0.46], [10.37, 0.87, 9.38], [7.54, 7.08, 11.4], [6.28, 4.33, 2.85], [5.31, 6.56, 1.28], [11.4, 6.77, 1.91], [5.42, 8.64, 11.26], [6.42, 7.41, 9.13], [6.45, 2.69, 11.35], [7.06, 9.83, 6.94], [8.79, 1.98, 7.56], [0.58, 4.91, 10.79], [10.12, 9.04, 1.3], [5.79, 1.78, 2.49], [1.36, 1.28, 2.25], [8.48, 2.01, 1.58], [6.94, 8.47, 2.0], [4.79, 3.43, 7.89], [3.38, 1.56, 5.94], [11.34, 7.21, 6.08], [7.71, 0.64, 9.54], [0.96, 9.17, 2.33], [1.13, 0.51, 4.79], [2.03, 7.58, 4.29], [2.74, 4.1, 6.32], [3.07, 5.2, 11.49], [9.52, 9.27, 6.16], [4.1, 6.02, 7.4], [3.43, 8.43, 2.15], [9.33, 10.99, 11.21], [7.47, 9.66, 10.08], [10.78, 1.83, 3.82], [7.34, 4.44, 5.26], [1.85, 7.06, 9.87], [8.96, 4.18, 3.08], [8.76, 2.98, 10.03], [5.44, 7.33, 3.94], [2.7, 0.3, 0.15], [3.08, 0.86, 8.59], [8.3, 4.42, 0.55], [10.65, 3.48, 1.08], [1.28, 2.49, 11.43], [7.83, 6.44, 3.56], [2.46, 10.78, 6.64], [5.14, 9.72, 8.84], [3.22, 5.66, 2.74], [7.5, 8.85, 4.54], [0.03, 10.0, 9.99], [1.71, 2.93, 4.29], [2.67, 10.11, 4.06], [8.33, 11.35, 5.08], [10.48, 8.47, 3.84], [1.42, 4.26, 1.69], [4.38, 3.22, 4.29], [2.59, 4.55, 9.0], [8.93, 6.5, 9.2]], "Si": [[6.31, 7.65, 0.73], [1.72, 10.64, 5.21], [0.51, 3.81, 0.43], [10.8, 11.26, 10.52], [1.4, 1.03, 0.65], [3.65, 4.52, 7.68], [7.58, 4.82, 3.74], [7.54, 6.43, 9.89], [2.98, 4.71, 1.49], [3.44, 0.45, 7.14], [6.92, 7.79, 3.48], [9.12, 3.5, 1.62], [5.12, 3.2, 2.82], [2.05, 5.52, 10.22], [7.57, 3.74, 10.83], [2.27, 8.74, 3.24], [10.82, 8.55, 5.44], [3.05, 2.96, 5.22], [0.78, 1.68, 3.7], [8.93, 1.66, 9.1], [6.11, 8.86, 9.8], [5.43, 9.89, 7.2], [8.08, 9.88, 5.65], [7.8, 11.1, 10.73], [11.09, 8.28, 2.3]]}}, "density": {"method": "The volume that VASP's r²SCAN+rVV10 gave after the learned potential's quench.", "known_error": "It was 4% from the measured density (root mean square) in 45 oxide glasses and dense films.", "g_per_cm3": 3.21}, "thermal_conductivity": {"method": "Calculated by the harmonic theory of Allen and Feldman, in r²SCAN+rVV10 without spin, by our plane-wave PAW DFT code. That relaxed the cell's atoms again at its volume, to 0.003 eV/Å, and found its force constants by perturbation theory, at 500 eV and Γ. They were interpolated to 4×4×4 wavevectors, with the long-ranged forces of the Born charges. A mode's diffusivity sums its couplings to the others by the heat flux, and we gave that sum's delta function a Gaussian's standard deviation of 1.4 meV, which is four spacings of the lower half of the modes. The modes have Bose–Einstein statistics, and the structure is frozen at every temperature. Anharmonicity, the long free paths of sound waves, any electrons' heat and a film's interfaces are left out.", "known_error": "It usually reads low, and it failed its check on films. For about 55 bulk oxide glasses at room temperature, it gave a median 0.8 of the measured value, and 0.65 to 1.1 for eight in ten. About a quarter of those were measured as diffusivities, which we multiplied by our own heat capacities. For 19 oxide and nitride films the median was 0.8 too, but that range was 0.5 to 1.6, and it predicted the changes between one laboratory's films no better than assuming none. In–Zn and In–Ga–Zn oxides read 0.45 to 0.75, and no oxide of Hf or Zr could be checked. Other temperatures are nearly unchecked, and the cold values can be much lower still, as Si₃N₄'s was at 100 K.", "at_300_k_w_per_m_k": 0.573, "along_x_y_and_z_at_300_k_w_per_m_k": [0.582, 0.569, 0.569], "by_temperature_w_per_m_k": {"100 K": 0.306, "150 K": 0.405, "200 K": 0.477, "250 K": 0.531, "300 K": 0.573, "400 K": 0.633, "500 K": 0.671, "600 K": 0.697}}, "dielectric_response": {"method": "Perturbation theory in r²SCAN+rVV10 by our DFT code, on a shifted 2×2×2 mesh, with the ions' part from the harmonic modes at Γ. One soft mode can dominate that part in a cell.", "known_error": "These weren't themselves checked against measurements. In 356 oxide cells both constants were a median 2% above those of a method in VASP, whose static constant erred by about 25% against measured oxides. That one was 1.6 to 1.8 times too high for five of nine films with much La or Zr, and only 0.4 to 0.6 of the four highest measured constants, those of Nb₂O₅, SrTa₂O₆, LaLuO₃ and a bismuth borate.", "electronic_dielectric_constant": 2.44, "static_dielectric_constant": 7.57, "mean_born_charges_e": {"Al": 2.56, "Ba": 2.58, "O": -1.7, "Si": 3.08}}, "run_times": ["r²SCAN+rVV10 relaxation, perturbation theory with a field and Allen–Feldman sums in our DFT code (98 atoms): 523 s on 16 vCPUs (AMD EPYC)."]}